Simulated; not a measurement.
{"formula": "LaScO3", "space_group": "R-3c", "property": "Seebeck coefficient against doping and temperature", "of": {"carriers": "electrons"}, "method": {"name": "Boltzmann equation at a constant relaxation time, on r²SCAN's bands with spin–orbit coupling", "program": "The DFT code and BoltzTraP2 26.3.1", "known_error": "In our only tests with gaps over 1 eV in r²SCAN, on three oxides and TiCoSb, whose gaps reach 2.2 eV, it fell short of all 14 measured coefficients, typically by a third."}, "notes": ["BoltzTraP2 interpolated the bands from 84 k-points that symmetry leaves distinct, and misses further points near the edges by about 1 meV.", "Each mass is that of one parabolic band with as many electrons and the same conductivity or Seebeck coefficient.", "The values without an axis are for grains of all orientations side by side.", "While one sign of carrier conducts, the coefficient depends on how the relaxation time changes with energy, and not on its length. The second set of values has scattering in proportion to the density of states, which in doped crystals missed measurements by more, nearly always falling short, and sometimes had the wrong sign.", "Doping only moves the Fermi level in the static crystal's bands, which is crude at 10²¹ per cm³. Phonon drag and polarons are left out, and whether the crystal can be so doped or so heated isn't calculated.", "The remaining notes are on the crystal's structure and ground state.", "The gap in r²SCAN is typically 20 to 30% too narrow, by our tests."], "caution": "Some of these results are doubtful; see the notes after them.", "structure": {"cell": {"a": 5.765, "c": 13.853}, "sites": [["La", "6a", 0, 0, 0.25], ["Sc", "6b", 0, 0, 0], ["O", "18e", 0.41, 0, 0.25]], "relaxed_in": "r²SCAN", "starting_structure": "a calculated one from the Open Quantum Materials Database"}, "values": {"net_doping_per_cm3": [1e+18, 1e+19, 1e+20, 1e+21], "seebeck_coefficient_microvolt_per_K": {"300 K": [-685, -488, -305, -147], "600 K": [-791, -593, -396, -203], "900 K": [-837, -638, -440, -244]}, "seebeck_coefficient_with_scattering_by_density_of_states_microvolt_per_K": {"300 K": [-516, -320, -140, -48], "600 K": [-676, -478, -283, -113], "900 K": [-755, -557, -360, -170]}, "seebeck_coefficient_by_axis_microvolt_per_K": {"a": {"300 K": [-685, -489, -305, -144], "600 K": [-789, -591, -393, -200], "900 K": [-834, -636, -438, -241]}, "c": {"300 K": [-684, -488, -306, -151], "600 K": [-795, -597, -399, -207], "900 K": [-841, -643, -445, -248]}}, "conductivity_over_relaxation_time_1e18_per_ohm_m_s": {"300 K": [0.012, 0.12, 1.2, 9.7], "600 K": [0.0072, 0.072, 0.71, 6.3], "900 K": [0.0045, 0.045, 0.44, 4.1]}, "conductivity_over_relaxation_time_by_axis_1e18_per_ohm_m_s": {"a": {"300 K": [0.012, 0.12, 1.1, 9.2], "600 K": [0.0068, 0.068, 0.67, 6.0], "900 K": [0.0042, 0.042, 0.41, 3.8]}, "c": {"300 K": [0.013, 0.13, 1.3, 11], "600 K": [0.008, 0.08, 0.79, 7.1], "900 K": [0.0051, 0.051, 0.5, 4.7]}}, "fermi_level_above_the_conduction_band_bottom_eV": {"300 K": [-0.12, -0.06, 0.0, 0.08], "600 K": [-0.34, -0.22, -0.1, 0.03], "900 K": [-0.59, -0.41, -0.23, -0.05]}, "conductivity_mass_in_electron_masses": {"300 K": [2.3, 2.3, 2.4, 2.9], "600 K": [3.9, 3.9, 4.0, 4.4], "900 K": [6.3, 6.3, 6.3, 6.9]}, "seebeck_mass_in_electron_masses": {"300 K": [4.4, 4.5, 4.9, 5.9], "600 K": [5.0, 5.0, 5.0, 4.9], "900 K": [4.8, 4.8, 4.8, 4.6]}, "highest_power_factor_over_relaxation_time_1e10_W_per_m_K2_s": {"300 K": 21, "600 K": 26, "900 K": 24}, "doping_at_that_power_factor_per_cm3": {"300 K": 8e+20, "600 K": 1e+21, "900 K": 1e+21}, "seebeck_coefficient_at_that_power_factor_microvolt_per_K": {"300 K": -160, "600 K": -203, "900 K": -244}, "gap_of_these_bands_eV": 4.62}, "ground_state": {"method": "r²SCAN", "program": "dft", "energy_above_hull_meV_per_atom": 22, "magnetic_order": "none"}, "notes_on_the_results": {"notes": ["The bands have a gap of 4.62 eV, against a gap of 4.62 eV without spin–orbit coupling. r²SCAN puts empty f bands too low and filled ones too high, so these results would be unreliable if the narrow f bands of La lay near a band edge, which this calculation doesn't tell.", "Within 0.3 eV of their bottom, the conduction bands have minima at Γ (one valley), at the zone-boundary point k = (0, 0.5, 1) (3 valleys, 0.06 eV higher), at Γ (one valley, shared by 2 bands, 0.22 eV higher) and at the zone-boundary point k = (0, 0.5, 1) (3 valleys, 0.26 eV higher). Here k is in the reciprocal axes of the conventional cell. Valleys with a barrier of under 15 meV between them count as one.", "The highest power factor is sought among the dopings of 10¹⁷ to 10²¹ per cm³ that give the coefficient the carriers' own sign, and leave the Fermi level within 0.5 eV of the gap. At 600 and 900 K it is still rising at one of those limits.", "The remaining notes are on the crystal's structure and ground state.", "The crystal lies 22 meV per atom above another structure of this formula, a measured one (COD 1532823) in space group Pnma."]}, "run_times": {"this_property": ["r²SCAN+SOC single point with band energies, 2 runs (10 atoms, 4×4×4 k-mesh): 10 s (bands at 44 k-points) and 10 s (bands at 65 k-points) on 16 vCPUs (AMD EPYC).", "r²SCAN+SOC single point with band energies (10 atoms, 4×4×4 k-mesh, bands at 3 k-points): 9 s on 4 vCPUs (AMD EPYC).", "BoltzTraP2, band interpolation and Boltzmann transport (10 atoms, 18 bands, 84 irreducible k-points): 8 s on 4 vCPUs (Intel Xeon).", "BoltzTraP2, band interpolation and search for valleys (10 atoms, 18 bands, 84 irreducible k-points): 2 s on 4 vCPUs (Intel Xeon).", "Together these used 6.6 vCPU-minutes."]}}